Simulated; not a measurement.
{"formula": "Mg30ZnAlO32", "space_group": "P4/mmm", "property": "relaxed structure and formation energy", "method": {"name": "r²SCAN", "program": "dft", "known_error": "On oxides and halides in our tests, it missed measured formation enthalpies by 0.07 eV per atom and volumes by 1% on average. Its competing phases and elements may have used any of our builds. Put on one zero, their energies agreed within 0.13 meV per atom in nine of ten, but about one magnetic run in fifty ended in another state."}, "notes": ["A learned potential took the relaxation's first steps, and DFT finished it. No distortion of lower symmetry was looked for, except any that an order of spins or orbitals brings, so the crystal may be unstable against one.", "The hull is built from a list of measured and predicted phases of these elements, in the same method. Most of those were relaxed by a learned potential and then loosely by DFT, which in a few left the potential's cell as it was.", "The states at the Fermi level are averaged over about 0.1 eV.", "A label such as Mg1 counts that element's sites, in the structure's order.", "The formation energy is relative to hcp Mg, hcp Zn, fcc Al and O₂ molecules.", "Our list of phases has no other structure of this formula, so none was compared.", "The relaxed crystal is itself among the listed phases, one from the Materials Project."], "values": {"formation_energy_eV_per_atom": -2.887, "energy_above_hull_meV_per_atom": 58, "cohesive_energy_eV_per_atom": 5.19, "band_gap_eV": 0.0, "states_at_fermi_level_per_eV_per_atom": 0.07, "unenhanced_sommerfeld_coefficient_mJ_per_K2_per_mol_of_atoms": 0.16, "density_g_per_cm3": 3.69, "volume_Å3_per_atom": 9.38, "magnetic_order": "none", "dimensions_of_bonding": 3, "is_polar": false, "nearest_neighbours_Å": {"Al–O": 1.87, "Mg–O": 2.02, "Zn–O": 2.19}, "neighbours": {"Mg1, Mg2, Mg3, Mg5, Mg6, Mg7 and Mg8": "6 O at 2.08 to 2.20 Å [MgO₆ octahedron, angles 81 to 99°]", "Mg4": "6 O (2 at 2.02, 2 at 2.12 and 2 at 2.15 Å) [MgO₆ octahedron]", "Zn": "6 O (4 at 2.19 and 2 at 2.36 Å) [ZnO₆ octahedron]", "Al": "6 O (2 at 1.87 and 4 at 2.01 Å) [AlO₆ octahedron]", "O1, O3, O4, O5 and O8": "6 Mg at 2.08 to 2.15 Å", "O2": "1 Al at 1.87 Å, 4 Mg at 2.12 Å and 1 Zn at 2.36 Å", "O6": "5 Mg (1 at 2.02, 2 at 2.10 and 2 at 2.11 Å) and 1 Zn at 2.19 Å", "O7": "1 Al at 2.01 Å and 5 Mg (2 at 2.11, 2 at 2.13 and 1 at 2.20 Å)"}, "shortest_distances_of_other_pairs_Å": {"Mg–Mg": 2.97, "Mg–Zn": 2.98, "Mg–Al": 2.99}, "lowest_mixture_of_other_formulas": [{"formula": "MgO", "space_group": "Fm-3m", "share_of_atoms": 0.938, "formation_energy_eV_per_atom": -2.973, "structure_is_from": "the Materials Project"}, {"formula": "ZnAl2O4", "space_group": "Fd-3m", "share_of_atoms": 0.055, "formation_energy_eV_per_atom": -2.897, "structure_is_from": "the Materials Project"}, {"formula": "Zn", "share_of_atoms": 0.008}], "energy_above_that_mixture_meV_per_atom": 58}, "structure": {"cell": {"a": 8.428, "c": 8.449}, "sites": [["Mg", "1a", 0, 0, 0], ["Mg", "1b", 0, 0, 0.5], ["Mg", "2e", 0, 0.5, 0.5], ["Mg", "2f", 0, 0.5, 0], ["Mg", "4j", 0.2501, 0.2501, 0], ["Mg", "4k", 0.2495, 0.2495, 0.5], ["Mg", "8s", 0.25, 0, 0.2493], ["Mg", "8t", 0.25, 0.5, 0.2487], ["Zn", "1c", 0.5, 0.5, 0], ["Al", "1d", 0.5, 0.5, 0.5], ["O", "2g", 0, 0, 0.2515], ["O", "2h", 0.5, 0.5, 0.2789], ["O", "4i", 0, 0.5, 0.2544], ["O", "4l", 0.2486, 0, 0], ["O", "4m", 0.2515, 0, 0.5], ["O", "4n", 0.2401, 0.5, 0], ["O", "4o", 0.2613, 0.5, 0.5], ["O", "8r", 0.2504, 0.2504, 0.2507]], "relaxed_in": "r²SCAN", "before_relaxation": {"source": "a calculated one from the Materials Project", "space_group": "P4/mmm", "cell": {"a": 8.54, "c": 8.561}, "sites": [["Mg", "1a", 0, 0, 0], ["Mg", "1b", 0, 0, 0.5], ["Mg", "2e", 0, 0.5, 0.5], ["Mg", "2f", 0, 0.5, 0], ["Mg", "4j", 0.2499, 0.2499, 0], ["Mg", "4k", 0.2496, 0.2496, 0.5], ["Mg", "8s", 0.2499, 0, 0.2493], ["Mg", "8t", 0.2501, 0.5, 0.2489], ["Zn", "1c", 0.5, 0.5, 0], ["Al", "1d", 0.5, 0.5, 0.5], ["O", "2g", 0, 0, 0.2513], ["O", "2h", 0.5, 0.5, 0.2773], ["O", "4i", 0, 0.5, 0.2544], ["O", "4l", 0.249, 0, 0], ["O", "4m", 0.252, 0, 0.5], ["O", "4n", 0.2424, 0.5, 0], ["O", "4o", 0.262, 0.5, 0.5], ["O", "8r", 0.2505, 0.2505, 0.2506]]}}, "notes_on_the_results": {"notes": ["Through its 6 O, each Mg shares edges with 10 to 12 Mg, 0 to 1 Zn and 0 to 1 Al, and corners with 4 to 6 Mg (Mg–O–Mg 166 to 180°), 0 to 2 Zn and 0 to 2 Al. Through its 6 O, Zn shares edges with 12 Mg, and corners with 4 Mg and 2 Al. Through its 6 O, Al shares edges with 12 Mg, and corners with 4 Mg and 2 Zn.", "No lower state came from starting with parallel spins.", "Its Fermi level lies about 0.7 eV above a gap of about 4.9 eV, with 1 electron between them for every 64 atoms, and about 0.2 eV below a gap of about 0.7 eV, with 1 hole between them for every 64 atoms."]}, "run_times": {"relaxation_and_ground_state": ["The learned potential PET-MAD, first guess at the structure, which DFT may not use (64 atoms): 19 s on 4 vCPUs (AMD EPYC).", "r²SCAN single point, 6 runs (64 atoms): from 20 s (36 k-points, light settings) to 2.4 min (360 k-points, spin-polarised) on 16 vCPUs (Intel Xeon), summing to 5.2 min.", "r²SCAN relaxation (64 atoms, 5×5×5 k-mesh, 7 steps): 52 s on 16 vCPUs (Intel Xeon).", "r²SCAN single point with band energies (64 atoms, 5×5×5 k-mesh, bands at 61 k-points): 70 s on 16 vCPUs (Intel Xeon).", "Together these used 2.0 vCPU-hours."]}}